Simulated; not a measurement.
{"formula": "Ca5InAl2", "space_group": "I4/mcm", "property": "surface energy and work function", "of": {"face": "(1 0 1)", "terminations": ["half a plane of Ca, with In at 0.50 Å beneath it as cut", "half a plane of Ca, with Al at 0.51 Å, Ca at 1.05 Å and Ca at 1.30 Å beneath it as cut"]}, "method": {"name": "r²SCAN on a slab", "program": "dft", "known_error": "In our r²SCAN tests on four faces of Fe and Ni, work functions were 0.25 to 1.0 eV too low, and Fe's mean surface energy matched measurement; other magnets' are untested."}, "notes": ["The slab was started in the crystal's magnetic order, and no other was tried at the face.", "The surface stress is rough: in our test on one face of a metal, it went from 0.8 to 1.9 N/m with the mesh and the thickness.", "The cut leaves half of one plane on each side, and a face that ends in a whole plane can have very different values.", "The slab's two sides differ, so its energy and stress are their means, and any pair of numbers is in the order of the terminations.", "The slab is bare and stoichiometric. A learned potential (PET-OMat) chose its cut and starting positions, from which r²SCAN relaxed it, with its middle held. A reconstruction may have been missed, and no other thickness was tried."], "caution": "The crystal's structure or ground state is in some doubt; see the notes after the results.", "structure": {"cell": {"a": 8.205, "c": 15.074}, "sites": [["Ca", "4c", 0, 0, 0], ["Ca", "16l", 0.177, 0.677, 0.1427], ["In", "4a", 0, 0, 0.25], ["Al", "8h", 0.3902, 0.8902, 0]], "relaxed_in": "r²SCAN", "starting_structure": "a calculated one from the Alexandria database", "slab": {"atoms": 64, "thickness_A": 14.4, "surface_cell": {"a": 9.51, "b": 15.0, "gamma": 99.3}}}, "values": {"mean_surface_energy_J_per_m2": 0.77, "work_function_eV": [3.15, 3.1], "mean_tensile_surface_stress_averaged_over_directions_N_per_m": 0.0, "outer_atoms_move_out_from_slab_middle_A": [{"Ca": -0.17}, {"Ca": -0.2}]}, "ground_state": {"method": "r²SCAN", "program": "dft", "energy_above_hull_meV_per_atom": 25, "magnetic_order": "ferromagnetic", "kind_of_order_is_decided_in_this_method": false}, "notes_on_the_results": {"notes": ["The cut breaks 10.7 Ca–Al (3.24 to 3.33 Å), 8.5 Ca–Ca (3.65 to 4.11 Å) and 7.1 Ca–In (3.43 to 3.77 Å) bonds per nm², for the two new faces together.", "Another cut of this face gives 0.75 J/m², as the mean of its two sides.", "Another cut of this face gives 0.82 J/m².", "The remaining notes are on the crystal's structure and ground state.", "The magnetic order is undecided, since no order with opposed spins was tried. DFT often gives a metal weak moments that the real one lacks, so this one's may not be real."]}, "run_times": {"this_property": ["The learned potential PET-OMat, first guess at the structure, which DFT may not use (16 atoms): 8 s on 4 vCPUs (AMD EPYC).", "The learned potential PET-OMat, screening and relaxations of candidate slabs, 3 runs (at most 96 atoms): from 67 s (1 face) to 7.9 min (14 faces) on 16 vCPUs (AMD EPYC), summing to 10 min.", "r²SCAN relaxation in a fixed cell, 7 runs (spin-polarised, cell with vacuum): from 56 s (32 atoms, 25 k-points, 5 steps) to 27 min (64 atoms, 12 k-points, 5 steps) on 16 vCPUs, summing to 71 min.", "r²SCAN single point, 12 runs (spin-polarised): from 1.9 min (16 atoms, 432 k-points) to 31 min (64 atoms, 24 k-points, cell with vacuum) on 16 vCPUs, summing to 1.9 h.", "Together these used 52 vCPU-hours.", "These runs were for 7 cuts of its faces together."]}}